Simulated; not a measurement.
{"formula": "La5NiZn4", "space_group": "P4/mmm", "property": "relaxed structure and formation energy", "method": {"name": "r²SCAN", "program": "our DFT code", "known_error": "On alloys and other crystals with few anions or none in our tests, it missed measured formation enthalpies by 0.05 eV per atom and volumes by 1.5% on average. Its competing phases and elements may have used any of our builds. Put on one zero, their energies agreed within 0.13 meV per atom in nine of ten, but about one magnetic run in fifty ended in another state."}, "notes": ["A learned potential took the relaxation's first steps, and DFT finished it. No distortion of lower symmetry was looked for, except any that an order of spins or orbitals brings, so the crystal may be unstable against one.", "The hull is built from a list of measured and predicted phases of these elements, in the same method. Most of those were relaxed by a learned potential and then loosely by DFT, which in a few left the potential's cell as it was.", "In our tests the cohesive energies of 22 transition metals missed by 0.4 eV per atom on average, and a compound carries its elements' errors in proportion.", "The states at the Fermi level are averaged over about 0.1 eV.", "A label such as La1 counts that element's sites, in the structure's order.", "The formation energy is relative to double hcp La, ferromagnetic fcc Ni and hcp Zn.", "Our list of phases has no other structure of this formula, so none was compared."], "values": {"formation_energy_eV_per_atom": -0.294, "energy_above_hull_meV_per_atom": 24, "cohesive_energy_eV_per_atom": 3.31, "band_gap_eV": 0.0, "states_at_fermi_level_per_eV_per_atom": 0.86, "unenhanced_sommerfeld_coefficient_mJ_per_K2_per_mol_of_atoms": 2.03, "density_g_per_cm3": 6.6, "volume_Å3_per_atom": 25.52, "magnetic_order": "none", "dimensions_of_bonding": 3, "is_polar": false, "nearest_neighbours_Å": {"La–Ni": 3.1, "La–Zn": 3.23}, "neighbours": {"La1": "8 Zn at 3.23 Å and 6 La (4 at 3.70 and 2 at 3.78 Å)", "La2": "8 Zn at 3.23 Å and 6 La (4 at 3.70, 1 at 3.78 and 1 at 3.86 Å)", "La3": "4 Ni at 3.10 Å, 4 Zn at 3.28 Å and 6 La (1 at 3.31, 4 at 3.70 and 1 at 3.86 Å)", "Ni": "8 La at 3.10 Å [cube]", "Zn1": "8 La at 3.23 Å", "Zn2": "8 La (4 at 3.23 and 4 at 3.28 Å)"}, "shortest_distances_of_other_pairs_Å": {"Ni–Zn": 3.63, "Ni–Ni": 3.7, "Zn–Zn": 3.7}, "lowest_mixture_of_other_formulas": [{"formula": "LaZn", "space_group": "Pm-3m", "share_of_atoms": 0.473, "formation_energy_eV_per_atom": -0.329, "structure_is_from": "the Materials Project"}, {"formula": "La11Ni4Zn9", "space_group": "Cmmm", "share_of_atoms": 0.436, "formation_energy_eV_per_atom": -0.332, "structure_is_from": "Alexandria"}, {"formula": "La7Ni3", "space_group": "P6_3mc", "share_of_atoms": 0.091, "formation_energy_eV_per_atom": -0.2, "structure_is_from": "the Materials Project"}], "energy_above_that_mixture_meV_per_atom": 24}, "structure": {"cell": {"a": 3.704, "c": 18.603}, "sites": [["La", "1a", 0, 0, 0], ["La", "2g", 0, 0, 0.2033], ["La", "2g", 0, 0, 0.411], ["Ni", "1d", 0.5, 0.5, 0.5], ["Zn", "2h", 0.5, 0.5, 0.1016], ["Zn", "2h", 0.5, 0.5, 0.3047]], "relaxed_in": "r²SCAN", "before_relaxation": {"source": "a calculated one from the Alexandria database", "space_group": "P4/mmm", "cell": {"a": 3.725, "c": 18.6}, "sites": [["La", "1a", 0, 0, 0], ["La", "2g", 0, 0, 0.2041], ["La", "2g", 0, 0, 0.4107], ["Ni", "1d", 0.5, 0.5, 0.5], ["Zn", "2h", 0.5, 0.5, 0.1024], ["Zn", "2h", 0.5, 0.5, 0.3045]]}}, "repeats": [{"of": "relaxation and ground state", "report": ["VASP relaxed La₅NiZn₄ again in r²SCAN, from our DFT code's structure but with its own starting spins, with VASP's own PAW files and energies of the elements. Our DFT code's values are in brackets.", "It has space group P4/mmm, with a = 3.709 Å (3.704 Å), c = 18.603 Å (18.603 Å), and no atom shifted by more than 0.017 Å within the cell.", "Formation energy: −0.298 eV per atom (−0.294).", "Volume: 25.59 Å³ per atom (25.52).", "Gap: 0.00 eV (0.00).", "Net moment: 0.18 μB per formula unit (0.00).", "Largest site moment: 0.08 μB (0.00).", "Magnetism: undecided, since the lowest states are too close to rank with confidence. The results here are for one of them, which is ferrimagnetic, with a net moment of 0.18 μB per formula unit (μ₀M = 0.008 T). Spins are parallel out to 3.71 Å, and opposed in all of the La1–La2 pairs at 3.80 Å and in none of the La1–La1 pairs at 5.24 Å. The moments within atomic spheres, whose radii are about 0.4 of each atom's shortest bond and so grow with it, are La1 −0.08, La2 0.08 μB. DFT often gives a metal weak moments that the real one lacks, so these may not be real.", "This is the lowest state found from two collinear starts. On the structure relaxed from parallel spins, rougher runs with fewer k-points give the states these energies in meV per magnetic atom: weak moments, 0; no moments, +2.0. With each relaxed and with the full k-points, the best other state whose large spins aren't parallel, which has no moments, lies 1.9 meV per magnetic atom higher. The atoms that count as magnetic here are 3/5 of the La."], "run_times": {"this_calculation": ["The learned potential PET-OMat, finite-difference Hessian to precondition DFT's relaxation, 3 runs (10 atoms): 10 s each on 4 vCPUs (AMD EPYC), summing to 30 s."]}}], "notes_on_the_results": {"notes": ["The relaxed crystal is itself among the listed phases, one from Alexandria.", "No lower state came from starting with parallel or opposed spins."]}, "run_times": {"relaxation_and_ground_state": ["The learned potential PET-OMat, first guess at the structure, which DFT may not use (10 atoms): 6 s on 4 vCPUs (Intel Xeon).", "Our DFT code, r²SCAN single point, 9 runs (10 atoms): from 12 s (128 k-points, light settings) to 34 s (128 k-points, spin-polarised, light settings) on 4 vCPUs, summing to 3.5 min.", "Our DFT code, r²SCAN single point, 4 runs (20 atoms, spin-polarised, light settings): from 17 s (81 k-points) to 37 s (64 k-points) on 16 vCPUs (AMD EPYC), summing to 1.9 min.", "Our DFT code, r²SCAN relaxation (10 atoms, 144 k-points, 4 steps): 37 s on 4 vCPUs (Intel Xeon).", "Our DFT code, r²SCAN single point with band energies (10 atoms, 256 k-points, bands at 102 k-points): 14 s on 16 vCPUs (AMD EPYC).", "Together these used 51 vCPU-minutes."]}}